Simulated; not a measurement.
{"formula": "BaNiPdGa", "space_group": "R3m", "property": "orbital make-up of the electronic states", "method": {"name": "r²SCAN, with Löwdin's projections of the states", "program": "our DFT code", "known_error": "In our tests on 61 crystals, our DFT code and VASP agreed within 0.05 eV on a centre and 1 point on a share nine times in ten, but another choice of orbitals often changes a share by 10 to 60% of itself, and typically moves a centre by 0.1 eV, or by 0.3 for an early metal's d and 0.7 for a metal's p."}, "notes": ["Our DFT code projects the states on free atoms' orbitals, made orthogonal by Löwdin's method, and our own script averages over energy, so counts and shares are approximate.", "A shell's centre is the mean energy of the middle 80% of its filled states, over all its element's atoms, and its marks are the means around their 10% and 90% points. Its count includes its share of the bonds, so a formally empty shell has one too.", "Energies are from the Fermi level, and states are counted down to −12 eV, or −17 for Ba 5p, Ga 4s and Ga 4p. A shell may have gaps between its marks, so its centre is a mean and needn't be a level. Weight in a distant band can pull a mark far out, and the centre too.", "Densities of states are of both spins, and are converged to about 5%, except beside narrow peaks and in dips. Those at the Fermi level are averaged over about 0.1 eV, so beside a steep edge they take in its tail.", "The rest of the states lies in shells that aren't named, such as most elements' outer s, or in no orbital, as between the atoms. Most metals' empty p shells aren't projected on, so their neighbours' counts and shares take in part of that weight.", "The empty d shell of Ba is projected on for the shares, and not for the counts.", "The d shell of Ba is wide enough to take in part of the neighbours' states, so its weight at the Fermi level can be too high.", "These states are calculated without spin–orbit coupling, which would split Ba 5p."], "values": {"filled_shells": {"Ba 5p": {"electrons_per_atom": 6.0, "centre_eV": -13.91, "lower_mark_eV": -14.2, "upper_mark_eV": -13.6}, "Ni 3d": {"electrons_per_atom": 9.0, "centre_eV": -1.49, "lower_mark_eV": -2.9, "upper_mark_eV": -0.9}, "Pd 4d": {"electrons_per_atom": 9.4, "centre_eV": -3.4, "lower_mark_eV": -4.6, "upper_mark_eV": -1.7}, "Ga 4s": {"electrons_per_atom": 1.4, "centre_eV": -6.75, "lower_mark_eV": -8.0, "upper_mark_eV": -2.1}, "Ga 4p": {"electrons_per_atom": 2.6, "centre_eV": -2.69, "lower_mark_eV": -5.4, "upper_mark_eV": -0.5}}, "states_at_the_fermi_level_per_eV_per_atom": 0.53, "mean_states_per_eV_per_atom_in_ranges_from_the_fermi_level": {"−1.5 to 0 eV": 1.22, "−0.3 to 0 eV": 0.41, "0 to 0.3 eV": 0.55, "0 to 1.5 eV": 0.64}, "shares_at_the_fermi_level_percent": {"Ni 3d": 27, "Ga 4p": 25, "Ba 5d": 20, "Pd 4d": 10, "Ga 4s": 2, "the rest": 16}, "states_at_the_fermi_level_per_eV_per_atom_of_its_element": {"Ba 5d": 0.41, "Ni 3d": 0.57, "Pd 4d": 0.22, "Ga 4s": 0.043, "Ga 4p": 0.53}}, "structure": {"cell": {"a": 4.315, "c": 16.652}, "sites": [["Ba", "3a", 0, 0, 0], ["Ni", "3a", 0, 0, 0.1868], ["Pd", "3a", 0, 0, 0.8086], ["Ga", "3a", 0, 0, 0.5044]], "relaxed_in": "r²SCAN", "starting_structure": "a calculated one from the Open Quantum Materials Database"}, "ground_state": {"method": "r²SCAN", "program": "our DFT code", "energy_above_hull_meV_per_atom": 53, "magnetic_order": "none"}, "notes_on_the_results": {"notes": ["Within 1.5 eV of the Fermi level the density of states, per eV and atom and averaged over about 0.1 eV, is highest (2.91) at −1.10 eV. It stays above half of that from −1.93 to −0.98 eV, which reaches beyond those 1.5 eV. Within 1.5 eV of the Fermi level it is lowest (0.39) at −0.20 eV."]}, "run_times": {"this_property": ["Our DFT code, r²SCAN single point with density of states, 2 runs (4 atoms, 10×10×10 k-mesh, 18×18×18 k-mesh for the density of states): 23 s each on 16 vCPUs (AMD EPYC).", "Of these, the runs added for the analysis of the shells (methods run: r²SCAN) used 6.1 vCPU-minutes.", "Of these, the runs added for the analysis of the Fermi level (methods run: r²SCAN) used 6.1 vCPU-minutes.", "A calculation may also rest on runs that weren't added for it."]}}